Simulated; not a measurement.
{"formula": "Si3N4", "space_group": "Fd-3m", "property": "point defect", "of": {"defect": "interstitial Si"}, "method": {"name": "r²SCAN supercell at one k-point, searched from several starting structures in PBEsol, relaxed in VASP, given its energies by single points in our DFT code, corrected for its size, and set against HSE06's band edges", "program": "VASP 6.6.1 for the supercells' structures, with our DFT code for their energies, our DFT code for the band edges and the permittivity, and pydefect 0.10.1 for the correction", "known_error": "This sort of defect wasn't checked systematically, but donors' levels deeper than 0.1 eV were 0.4 eV from measured ones on average, and anion vacancies' 0.6 eV; formation energies were 0.5 eV off for Schottky and Frenkel pairs, nearly all in halides, and a like calculation of neutral oxygen vacancies was 0.8 eV off. All those tests but the oxygen vacancies' had VASP's energies for the supercells, and not our DFT code's. The cells weren't relaxed again in our DFT code, which would usually change the energies only slightly. A capture's relaxation and emission peak are more sensitive to that."}, "notes": ["The remaining notes are on the crystal's structure and ground state.", "The gap in r²SCAN is typically 20 to 30% too narrow, by our tests."], "caution": "Some of these results are doubtful; see the notes after them.", "structure": {"origin_choice": 2, "cell": {"a": 7.73}, "sites": [["Si", "8a", 0.125, 0.125, 0.125], ["Si", "16d", 0.5, 0.5, 0.5], ["N", "32e", 0.2574, 0.2574, 0.2574]], "relaxed_in": "r²SCAN", "starting_structure": "a calculated one from the Open Quantum Materials Database"}, "values": {"host_band_gap_eV": 4.75, "stable_charges": null, "transition_levels": [{"charges": "+4/+2", "above_valence_band_eV": 2.35, "below_conduction_band_eV": 2.41}, {"charges": "+2/0", "above_valence_band_eV": null, "below_conduction_band_eV": null}, {"charges": "0/-2", "above_valence_band_eV": null, "below_conduction_band_eV": null}], "formation_energy_with_fermi_level_at_valence_band_top_eV": {"+4": -1.65, "+3": 0.89, "+2": 3.04, "+1": null, "0": 10.77, "-1": 15.51, "-2": 19.85}, "formation_energy_with_fermi_level_in_mid_gap_eV": 7.8, "growth_for_these_energies": {"favours_the_defect": "most", "chemical_potentials_from_elements_at_0_K_eV": {"Si": 0.0}, "in_equilibrium_with": ["elemental Si"]}, "opposite_growth": {"chemical_potentials_from_elements_at_0_K_eV": {"Si": -1.24}, "in_equilibrium_with": ["N₂ gas at 1000 K and 1 bar"], "adds_to_formation_energy_eV": 1.24}, "capture_of_a_carrier": {"charge_before": 3, "captures": "hole", "zero_phonon_line_eV": 2.54, "relaxation_energy_eV": 1.9, "mean_phonon_energy_meV": null, "huang_rhys_factor": null, "classical_barrier_to_nonradiative_capture_eV": null, "emission_peak_if_radiative_eV": null, "emission_width_at_300_K_eV": null}}, "ground_state": {"method": "r²SCAN", "program": "our DFT code", "energy_above_hull_meV_per_atom": 161, "magnetic_order": "none"}, "notes_on_the_results": {"notes": ["Charges from +4 to −2 were calculated, in a supercell of 84 atoms whose images lie 9.5 Å apart. There, at one mean-value k-point, away from Γ, VASP relaxed 30 defect structures with PBEsol, and then, with r²SCAN, the best at each charge that the defect held. A relaxation stops, often at its first step in the second functional, once it is predicted to gain under 4 meV more in the first or 8 meV in the second, and that gain is counted. One that runs out of steps may have up to 50 meV left. The size correction (after Kumagai and Oba) uses a static permittivity of 12.0.", "Aligned by the mean electrostatic potential, HSE06's valence-band top lies 0.69 eV below r²SCAN's, and its conduction-band bottom 0.05 eV above r²SCAN's, whose gap is 4.02 eV with the supercell's settings. Unless it is said below, a deep level stays put while those edges move, so its depth changes by that edge's shift.", "The formation energies and levels are from single points in our DFT code with r²SCAN, at the same k-point, on the structures that VASP relaxed: the perfect cell's and the defect's at charges of +4, +3, +2, +1, 0, −1 and −2. The elements' energies are our DFT code's too, as the chemical potentials are. The structures, the spins, the orbitals that decide which states count and the relaxation that follows a capture are VASP's. So are r²SCAN's own gap and band edges above.", "The level (+4/+2) takes more than one electron at once (negative U), and there the charge +3 lies 0.20 eV higher.", "At a charge of +2, it has 3 N at 1.69 to 1.74 Å and 1 Si at 2.02 Å, and one Si atom has moved 0.9 Å away from it. At a charge of +4, it has 5 N at 1.68 to 1.98 Å, and one Si atom has moved 1.3 Å away from it. At a charge of 0, it has 4 N at 1.69 to 1.92 Å, and one Si atom has moved 0.8 Å away from it. At a charge of −2, it has 2 N at 1.70 to 1.77 Å and 1 Si at 2.00 Å, and one Si atom has moved 1.0 Å away from it.", "At a charge of +3 the defect can capture a hole from the valence-band top, which frees 2.54 eV. The atoms then rearrange, by 21.9 amu^½ Å in mass-weighted distance, and give 1.90 eV to phonons, so the emission peaks at 0.64 eV. Of that relaxation, 0.90 eV is the correction for the cell's size, mostly for the ions' polarisation beyond it. The motion and its forces are only those within the cell. An atom moves by 1.5 Å or more, so that distance is too long if a like site lies nearer. By the forces that set off that motion, the phonons' mean energy is 75 meV, and so the Huang–Rhys factor is 25. That makes the band 0.89 eV wide at half its height in the cold, and 0.94 eV at 300 K. The two states' parabolas cross 0.05 eV up, which is the classical barrier to capture without light. Any error in HSE06's gap passes into these energies. This capture is at the level (+4/+3), 2.54 eV above the valence-band top and 2.21 eV below the conduction-band bottom. That isn't among the levels above, since the state at a charge of +3 misses being stable by 0.20 eV where it comes nearest. In that state, with one unpaired electron and 35% of the atoms' spin on one Si, it has 4 N at 1.69 to 1.82 Å, and one Si atom has moved 0.7 Å away from it. One pair of parabolas doesn't describe so long a move, so the phonons' energy, the Huang–Rhys factor and the barrier can't be trusted. By these energies so much of what the capture frees goes to phonons that it would hardly give light, so its peak and width are only for information. In our tests in GaN, this method's emission peaks were 0.15 to 0.9 eV too low.", "N₂ is taken as no richer than at 1000 K and 1 bar, and all else is at 0 K. With the Fermi level near enough to the valence-band top its energy is below zero, so it would form until it had pushed the Fermi level back.", "The size correction reaches 3.1 eV, so the energy at a charge of +4 and +3 is less sure. Each charge's spin was chosen at a k-point that splits degenerate levels, and in PBEsol unless another came close there, so a higher one may be the true one. Only its likeliest places were calculated, so a lower one may have been missed. Only the nearest neighbours are listed, so longer bonds may be left out. HSE06 often makes so wide a gap too narrow, by a few tenths of an eV or, in the widest, by over 2 eV, so levels may lie further from one edge or both than is given, and one just inside the true gap may be missed. The edges' error also passes into the formation energies of charged states, and of those with a shallow or localised carrier.", "At some charges this defect may be lower with a carrier that traps itself beside it, since such a trap wasn't sought at every charge. So the values that this is likeliest to change aren't given, and the others are for the structures that were found.", "The remaining notes are on the crystal's structure and ground state.", "The crystal lies 161 meV per atom above another structure of this formula, a measured one (COD 2102550) in space group P6_3/m."]}, "run_times": {"this_property": ["Our DFT code, r²SCAN single point (14 atoms, 5×5×5 k-mesh): 6 s on 4 vCPUs (AMD EPYC).", "Our DFT code, HSE06 single point with band energies (14 atoms, 4×4×4 k-mesh, bands at 1 k-point): 15 s on 16 vCPUs (AMD EPYC).", "Our DFT code, r²SCAN single point with band energies (14 atoms, 6×6×6 k-mesh, bands at 4 k-points): 5 s on 4 vCPUs (AMD EPYC).", "Our DFT code, r²SCAN DFPT Γ-point phonons, permittivity and Born charges with their ground state (14 atoms, 5×5×5 k-mesh, further k-points of its own for the field's response): 12 s on 16 vCPUs (AMD EPYC).", "pydefect, finite-size charge corrections, 32 runs: 2 to 3 s each on 4 vCPUs, summing to 65 s.", "Our DFT code, r²SCAN single point, 8 runs (1 k-point): from 14 s (84 atoms) to 32 s (85 atoms, spin-polarised, charged cell) on 4 vCPUs (Intel Xeon), summing to 2.7 min.", "Its runs, timed or not, include those on the perfect crystal, and any on an element, but not those behind its hull of competing phases."]}}